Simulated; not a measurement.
{"formula": "NaAlGe", "space_group": "P4/nmm", "property": "sound speeds, the Debye temperature, and rough estimates of the thermal conductivity", "method": {"name": "Christoffel's equation for sound, starting from the crystal as relaxed in PBEsol", "program": "dft", "run_in": "PBEsol", "by_quantity": ["Debye temperature, longitudinal speed of sound, transverse speed of sound: PBEsol, from the elastic constants"], "in_general": "The elastic constants, from strained cells in the ground state's own method, give the speeds and the Debye temperature. Cahill's model gives the conductivity of a glass, and Slack's formula a rough one for the crystal, with no scattering calculated and the anharmonicity guessed from Poisson's ratio. In our test on 51 measured crystals, with r²SCAN's elastic constants, Slack's was typically off by a factor of 2.6, either way. The ground state's own program gives the stresses. Our own scripts fit the elastic constants to them, and apply the published formulas."}, "values": {"longitudinal_sound_speed_of_a_polycrystal_in_km/s": 4.61, "shear_sound_speed_of_a_polycrystal_in_km/s": 2.62, "Debye_mean_of_the_sound_speeds_in_km/s": 2.91, "highest_sound_speed_in_any_direction_in_km/s": 5.04, "lowest_sound_speed_in_any_direction_in_km/s": 2.36, "acoustic_impedance_of_a_polycrystal_in_MRayl": 14.9, "Debye_temperature_from_the_elastic_constants_in_K": 314, "least_lattice_thermal_conductivity_at_300_K_by_Cahill's_model_in_W/(m_K)": 0.67, "lattice_thermal_conductivity_at_300_K_by_Slack's_formula_in_W/(m_K)": null}, "structure": {"origin_choice": 2, "cell": {"a": 4.141, "c": 7.359}, "sites": [["Na", "2c", 0.25, 0.25, 0.3614], ["Al", "2a", 0.75, 0.25, 0], ["Ge", "2c", 0.25, 0.25, 0.7849]], "relaxed_in": "PBEsol", "starting_structure": "a measured one from the Crystallography Open Database"}, "notes_on_the_results": {"notes": ["Sound, from the elastic constants by the DFT code's PBEsol: in a polycrystal 4.61 km/s lengthwise and 2.62 in shear, from a bulk modulus of 39.1 GPa, a shear modulus of 22.2 GPa and a density of 3.23 g/cm³. Its acoustic impedance is 14.9 MRayl.", "The three waves' speeds in km/s are 5.04, 2.54 and 2.36 along a; 4.39, 2.54 and 2.54 along c. Over all directions they range from 2.36 to 5.04.", "Debye temperature: 314 K, from a mean speed of 2.91 km/s, which is over the single crystal's directions and weights the slowest waves most.", "Cahill's model gives 0.67 W/(m K) at 300 K for the conductivity that its lattice would have as a glass, which is roughly the least that it could have.", "In PBEsol it is a metal, whose electrons carry and scatter heat, so Slack's estimate is left out."]}, "run_times": {"this_calculation": ["PBEsol relaxation in a fixed cell for the elastic constants, 4 runs (6 atoms, 2,304 k-points): from 21 s (2 steps) to 40 s (4 steps) on 16 vCPUs, summing to 1.9 min."]}}